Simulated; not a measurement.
{"formula": "Sc5SiO5", "space_group": "C2/m", "property": "relaxed structure and formation energy", "method": {"name": "r²SCAN", "program": "dft", "known_error": "On oxides and halides in our tests, it missed measured formation enthalpies by 0.07 eV per atom and volumes by 1% on average. Its competing phases and elements may have used any of our builds. Put on one zero, their energies agreed within 0.13 meV per atom in nine of ten, but about one magnetic run in fifty ended in another state."}, "notes": ["DFT took every step of the relaxation. No distortion of lower symmetry was looked for, except any that an order of spins or orbitals brings, so the crystal may be unstable against one.", "The hull is built from a list of measured and predicted phases of these elements, in the same method. Most of those were relaxed by a learned potential and then loosely by DFT, which in a few left the potential's cell as it was.", "In our tests the cohesive energies of 22 transition metals missed by 0.4 eV per atom on average, and a compound carries its elements' errors in proportion.", "The states at the Fermi level are averaged over about 0.1 eV.", "A label such as Sc1 counts that element's sites, in the structure's order.", "The formation energy is relative to hcp Sc (ferromagnetic in r²SCAN, unlike the real metal; the moments lower that metal by about 40 meV per Sc atom), diamond Si and O₂ molecules.", "Our list of phases has no other structure of this formula, so none was compared."], "caution": "Some of these results are doubtful; see the notes after them.", "values": {"formation_energy_eV_per_atom": -2.689, "energy_above_hull_meV_per_atom": 429, "cohesive_energy_eV_per_atom": 6.24, "band_gap_eV": 0.0, "states_at_fermi_level_per_eV_per_atom": 0.18, "unenhanced_sommerfeld_coefficient_mJ_per_K2_per_mol_of_atoms": 0.42, "density_g_per_cm3": 3.5, "volume_Å3_per_atom": 14.34, "magnetic_order": "none", "dimensions_of_bonding": 3, "is_polar": false, "nearest_neighbours_Å": {"Sc–O": 1.95, "Sc–Si": 2.36}, "neighbours": {"Sc1": "4 O (2 at 2.33 and 2 at 2.55 Å) and 2 Si at 2.36 Å", "Sc2": "4 O (1 at 2.03, 1 at 2.09 and 2 at 2.37 Å, the nearest two 127° apart) and 1 Si at 2.48 Å [ScO₄, with angles of 91, 92, 127 and 172°; 1 more O at 3.08 Å]", "Sc3": "5 O at 1.95 to 2.38 Å and 1 Si at 2.54 Å", "Si": "6 Sc (2 at 2.36, 2 at 2.48 and 2 at 2.54 Å) [octahedron, angles 84 to 96°]", "O1": "2 Sc at 1.95 Å (180° apart)", "O2": "5 Sc (1 at 2.03 and 4 at 2.36 to 2.55 Å)", "O3": "5 Sc at 2.09 to 2.37 Å"}, "shortest_distances_of_other_pairs_Å": {"Sc–Sc": 3.11}, "lowest_mixture_of_other_formulas": [{"formula": "Sc2O3", "space_group": "Ia-3", "share_of_atoms": 0.758, "formation_energy_eV_per_atom": -3.857, "structure_is_from": "the Materials Project"}, {"formula": "Sc5Si3", "space_group": "P6_3/mcm", "share_of_atoms": 0.242, "formation_energy_eV_per_atom": -0.81, "structure_is_from": "the Materials Project"}], "energy_above_that_mixture_meV_per_atom": 429}, "structure": {"cell": {"a": 11.006, "b": 4.728, "c": 6.757, "beta": 116.22}, "sites": [["Sc", "2a", 0, 0, 0], ["Sc", "4i", 0.2799, 0, 0.6656], ["Sc", "4i", 0.3526, 0, 0.2025], ["Si", "2b", 0, 0.5, 0], ["O", "2d", 0, 0.5, 0.5], ["O", "4i", 0.1721, 0, 0.8433], ["O", "4i", 0.2025, 0, 0.3225]], "relaxed_in": "r²SCAN", "before_relaxation": {"source": "a guess, made by putting other elements into a known structure and scaling its cell", "space_group": "C2/m", "cell": {"a": 10.555, "b": 4.611, "c": 6.611, "beta": 108.72}, "sites": [["Sc", "2a", 0, 0, 0], ["Sc", "4i", 0.3358, 0, 0.6665], ["Sc", "4i", 0.3455, 0, 0.1792], ["Si", "2b", 0, 0.5, 0], ["O", "2d", 0, 0.5, 0.5], ["O", "4i", 0.1778, 0, 0.8512], ["O", "4i", 0.1801, 0, 0.328]]}}, "notes_on_the_results": {"notes": ["The crystal's relaxation moved far from the starting structure.", "Through its 4 O, Sc1 shares edges with 2 Sc, and corners with 12 Sc (Sc–O–Sc 89 to 170°). Through its 4 O, Sc2 shares edges with 4 Sc, and corners with 8 Sc (Sc–O–Sc 94 to 172°). Through its 5 O, Sc3 shares edges with 5 Sc, and corners with 7 Sc (Sc–O–Sc 89 to 180°). That count leaves out Si.", "Started from a learned potential's guess instead, DFT relaxes the crystal into another form, which isn't clearly lower.", "No lower state came from starting with parallel or opposed spins."]}, "run_times": {"relaxation_and_ground_state": ["The learned potential PET-MAD, first guess at the structure, which DFT may not use (11 atoms): 12 s on 4 vCPUs (AMD EPYC).", "r²SCAN single point, 12 runs (11 atoms): from 5 s (120 k-points, light settings) to 10 s (120 k-points, spin-polarised, light settings) on 4 vCPUs, summing to 1.7 min.", "r²SCAN single point, 6 runs: from 9 s (11 atoms, 576 k-points) to 13 s (22 atoms, 72 k-points, spin-polarised, light settings) on 16 vCPUs (AMD EPYC), summing to 64 s.", "r²SCAN relaxation, 4 runs (11 atoms): from 5 s (100 k-points, 2 steps) to 11 s (240 k-points, 6 steps) on 16 vCPUs (AMD EPYC), summing to 32 s.", "r²SCAN single point with band energies (11 atoms, 288 k-points, bands at 424 k-points): 15 s on 16 vCPUs (AMD EPYC).", "Together these used 37 vCPU-minutes."]}}